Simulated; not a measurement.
{"formula": "Zr5Pd", "space_group": "P4/mmm", "property": "Bader charges", "method": {"name": "r²SCAN, with Bader's analysis of an all-electron density by linearised augmented plane waves (LAPW), on the structure that was relaxed by PAW", "program": "The DFT code, after a first analysis in the DFT code", "known_error": "LAPW is used since a first analysis by PAW showed a very flat density between the atoms. There a small change of the density can create, remove or multiply the electrons outside the atoms, and the DFT code warns that even a small error or strain can change an atom's charge by over 1 e. We give no figure for LAPW's own error, and these values are for one functional, one volume and one k-mesh, and for its default basis. A larger basis can still change or remove a faint maximum."}, "notes": ["Sites are numbered by element in the order of the structure's list, and are given only where an element's atoms differ by 0.05 e or more.", "A Bader charge is not an oxidation state: in a salt it's usually smaller, and in an alloy it also counts how the atoms share the space.", "Our own script averages the atoms' charges, and gives any maximum of the density on a bond between two like atoms of a non-metal or metalloid to those atoms.", "Electrons between the atoms, as in an electride, count as an atom's unless the density has a maximum there."], "structure": {"cell": {"a": 3.274, "c": 12.126}, "sites": [["Zr", "1a", 0, 0, 0], ["Zr", "2g", 0, 0, 0.3573], ["Zr", "2h", 0.5, 0.5, 0.1827], ["Pd", "1d", 0.5, 0.5, 0.5]], "relaxed_in": "r²SCAN", "starting_structure": "a calculated one from the Alexandria database"}, "values": {"mean_charges_e": {"Zr": 0.34, "Pd": -1.54}, "charges_of_unlike_sites_e": {"Zr1": -0.05, "Zr2": 0.69, "Zr3": 0.19}, "mean_basin_volumes_Å3": {"Zr": 21.2, "Pd": 23.2}, "electrons_outside_the_atoms_per_formula_unit": 0.17}, "ground_state": {"method": "r²SCAN", "program": "dft", "energy_above_hull_meV_per_atom": 38, "magnetic_order": "none"}, "notes_on_the_results": {"notes": ["The density has maxima away from the nuclei, whose 0.17 electrons per formula unit belong to no atom.", "Those maxima are faint: on the way to a nearby nucleus the density falls by at most 0.035%. The charges of a formula unit's atoms add up to the electrons outside the atoms, and so depend on them too.", "A run by PAW on the same build, with a cutoff of 700 eV, has 0.15 electrons per formula unit outside the atoms, and the same charges within 0.02 e."]}, "run_times": {"this_property": ["r²SCAN single point with Bader charges (6 atoms, 676 k-points): 27 s on 4 vCPUs (AMD EPYC).", "r²SCAN all-electron LAPW single point with Bader charges (6 atoms, 676 k-points): 88 s on 4 vCPUs (Intel Xeon).", "r²SCAN single point with Bader charges (6 atoms, 676 k-points, 700 eV cutoff): 19 s on 4 vCPUs (Intel Xeon).", "Together these used 8.9 vCPU-minutes."]}}